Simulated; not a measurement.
{"formula": "Sc5Mg4Zn", "space_group": "P4/mmm", "property": "orbital make-up of the electronic states", "method": {"name": "r²SCAN, with Löwdin's projections of the states", "program": "our DFT code", "known_error": "In our tests on 61 crystals, our DFT code and VASP agreed within 0.05 eV on a centre and 1 point on a share nine times in ten, but another choice of orbitals often changes a share by 10 to 60% of itself, and typically moves a centre by 0.1 eV, or by 0.3 for an early metal's d and 0.7 for a metal's p."}, "notes": ["Our DFT code projects the states on free atoms' orbitals, made orthogonal by Löwdin's method, and our own script averages over energy, so counts and shares are approximate.", "A shell's centre is the mean energy of the middle 80% of its filled states, over all its element's atoms, and its marks are the means around their 10% and 90% points. Its count includes its share of the bonds, so a formally empty shell has one too.", "In our tests against measurement (in arXiv:1505.05245 and arXiv:2007.11150), r²SCAN put the d states of Zn and Cd 1.6 to 3.2 eV too high.", "Energies are from the Fermi level, and states are counted down to −17 eV. A shell may have gaps between its marks, so its centre is a mean and needn't be a level. Weight in a distant band can pull a mark far out, and the centre too.", "Densities of states are of both spins, and are converged to about 5%, except beside narrow peaks and in dips. Those at the Fermi level are averaged over about 0.1 eV, so beside a steep edge they take in its tail.", "The rest of the states lies in shells that aren't named, such as most elements' outer s, or in no orbital, as between the atoms. Most metals' empty p shells aren't projected on, so their neighbours' counts and shares take in part of that weight.", "The d shell of Sc is wide enough to take in part of the neighbours' states, so its weight in the filled states and at the Fermi level can be too high."], "caution": "The crystal's structure or ground state is in some doubt; see the notes after the results.", "structure": {"cell": {"a": 3.491, "c": 18.281}, "sites": [["Sc", "1a", 0, 0, 0], ["Sc", "2g", 0, 0, 0.2061], ["Sc", "2g", 0, 0, 0.4141], ["Mg", "2h", 0.5, 0.5, 0.1031], ["Mg", "2h", 0.5, 0.5, 0.3085], ["Zn", "1d", 0.5, 0.5, 0.5]], "relaxed_in": "r²SCAN", "starting_structure": "a calculated one from the Alexandria database"}, "values": {"filled_shells": {"Sc 3d": {"electrons_per_atom": 2.1, "centre_eV": -1.0, "lower_mark_eV": -2.9, "upper_mark_eV": -0.1}, "Zn 3d": {"electrons_per_atom": 9.9, "centre_eV": -7.14, "lower_mark_eV": -7.2, "upper_mark_eV": -7.0}}, "states_at_the_fermi_level_per_eV_per_atom": 0.9, "mean_states_per_eV_per_atom_in_ranges_from_the_fermi_level": {"−1.5 to 0 eV": 0.79, "−0.3 to 0 eV": 1.06, "0 to 0.3 eV": 0.84, "0 to 1.5 eV": 0.97}, "shares_at_the_fermi_level_percent": {"Sc 3d": 76, "the rest": 23}, "states_at_the_fermi_level_per_eV_per_atom_of_its_element": {"Sc 3d": 1.38, "Zn 3d": 0.024}}, "ground_state": {"method": "r²SCAN", "program": "our DFT code", "energy_above_hull_meV_per_atom": 9, "magnetic_order": "ferrimagnetic", "kind_of_order_is_decided_in_this_method": false}, "notes_on_the_results": {"notes": ["Within 1.5 eV of the Fermi level the density of states, per eV and atom and averaged over about 0.1 eV, is highest (1.45) at +1.35 eV. Within 1.5 eV of the Fermi level it is lowest (0.47) at −1.35 eV.", "The remaining notes are on the crystal's structure and ground state.", "The magnetic order is undecided, since the lowest states are too close to rank with confidence. DFT often gives a metal weak moments that the real one lacks, so this one's may not be real."]}, "run_times": {"this_property": ["Our DFT code, r²SCAN single point with density of states (20 atoms, 300 k-points, 1,083-point k-mesh for the density of states, spin-polarised): 2.5 min on 16 vCPUs (AMD EPYC)."]}}